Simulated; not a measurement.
{"formula": "SrCaSiO4", "space_group": "P2_1/m", "property": "band gap", "method": {"name": "HSE06, without phonons or spin–orbit coupling, but for the values that name the coupling", "program": "dft"}, "structure": {"cell": {"a": 5.452, "b": 5.612, "c": 6.728, "beta": 108.6}, "sites": [["Sr", "2e", 0.2064, 0.25, 0.4281], ["Ca", "2e", 0.3057, 0.25, 0.9668], ["Si", "2e", 0.746, 0.25, 0.8111], ["O", "2e", 0.9177, 0.25, 0.0575], ["O", "2e", 0.9356, 0.25, 0.6655], ["O", "4f", 0.4523, 0.522, 0.2397]], "relaxed_in": "r²SCAN", "starting_structure": "a calculated one from the Alexandria database"}, "values": {"band_gap_eV": 6.34, "gap_type": "direct", "valence_top_at": "Γ", "conduction_bottom_at": "Γ", "least_direct_gap_eV": 6.34, "band_gap_with_spin_orbit_eV": 6.34}, "ground_state": {"method": "r²SCAN", "program": "dft", "energy_above_hull_meV_per_atom": 48, "band_gap_eV": 5.36, "magnetic_order": "none"}, "notes_on_the_results": {"notes": ["Spin–orbit coupling doesn't change the gap in r²SCAN on this structure, and so is taken not to change HSE06's.", "The remaining notes are on the crystal's structure and ground state.", "Another structure of this formula, one from the Materials Project in space group Pna2_1, lies 44 meV per atom below the crystal."], "on_the_method": {"known_error": "In our tests on 19 crystals other than halides to which it gave over 6 eV, HSE06 missed the measured gap, mostly an edge of absorption, by 0.65 eV on average, and was usually too narrow."}}, "run_times": {"this_property": ["HSE06 single point with band energies (14 atoms, 24 k-points, bands at 4 k-points): 14 s on 16 vCPUs (AMD EPYC).", "r²SCAN+SOC single point with band energies (14 atoms, 48 k-points, with a search for the band edges over many further k-points): 9 s on 16 vCPUs (AMD EPYC).", "Together these used 6.1 vCPU-minutes.", "Of these, the runs added for a study of the band edges with spin–orbit coupling (methods run: r²SCAN+SOC) used 2.4 vCPU-minutes.", "A calculation may also rest on runs that weren't added for it."]}}